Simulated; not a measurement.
{"step": "Ti(NH2)(HI)* → Ti(NH2)* + HI*", "face": "TiN(100)", "about": "Part of a network of reactions for the thermal atomic layer deposition of TiN on itself. The slab was cut from the crystal at rev-vdW-DF2's lattice (a = 4.230 Å), and is 6.4 Å thick, with its lowest 50% of atoms held and N and Ti outermost. In rev-vdW-DF2 it had the lowest surface energy of 6 endings with the film's own formula, of 6 low-index faces that aren't polar, each in its smallest cell. In rev-vdW-DF2's tests of this slab with Cl, CO and an adatom, a finer k-mesh than the energies' moved an energy of adsorption by up to 0.03 eV (1.4%), a wider cell (where the site was the same) by 0.010 eV (0.5%), and more held layers by 0.12 eV (6.2%), where the percentages are of those energies' mean size. Its low work function can bring the program's warning of density in the vacuum, but 7.5 Å more vacuum moved the energies of NH₃, NH₂ and Br by under 0.001 eV (0.1% of their binding). Vibrations are taken on a rigid slab, so by the reduced mass the stretch of a bond to one of its N, other than H's, can be a quarter or more too low.", "method": "Plane-wave PAW DFT in our DFT code. rev-vdW-DF2 made the structures and vibrations, from starts that learned potentials proposed, and r²SCAN+rVV10, optB88-vdW and RPBE are single points on those structures. optB88-vdW is close kin to rev-vdW-DF2, so their agreement shows little, and RPBE has no dispersion, so it binds large fragments too weakly. A star marks what is adsorbed. Each fragment is alone in its cell on a clean face, where a film that grows is crowded and rough. Energies are electronic, with no zero-point energy unless they say so. The slab is Ti48N48, with its lowest 48 atoms held, in a cell of 1.07 nm² by 25 Å, with a dipole correction. Its k-mesh is 2×2 shifted for structures and 3×3 for energies, which are extrapolated from a Gaussian smearing of 0.2 eV. Each energy had a search for lower electronic states. rev-vdW-DF2's also tested for a magnet, and the other methods have spin only where it found one. Wavenumbers are with the slab held still, so by the reduced mass the stretch of a bond to one of its atoms is too low, by up to about half where that atom is much the lighter. Reactants and products are each at their lowest found, and apart, from runs that aren't among those timed here. Atoms count as bonded within 1.22 times the sum of their covalent radii plus 0.1 Å, and hollows of different stacking aren't told apart.", "search": "The learned potential PET-MAD began 18 scans and 40 guesses with the bonds half made, and refined the lowest, which it also tried at 24 other places. Another learned potential climbed from 32 copies of the lowest tops. DFT tried 2 of the lowest paths, and a lower one may exist. Moves between sites and conformers are taken to be faster than the step. One calculator jumped between all these structures, which is the likely cause of any warning on its trajectory's energy.", "known_errors": ["Against 15 barriers of small molecules on Ru, Rh, Ir and NiAl, derived from measurements (three are those of functionals that match molecular beams, one of them RPBE), the mean absolute error was 0.41 eV (46% of the mean size) in rev-vdW-DF2, 0.50 (55%) in r²SCAN+rVV10, 0.35 (39%) in optB88-vdW and 0.16 (18%) in RPBE. On average rev-vdW-DF2 put the 7 from the gas 0.56 eV (77%) too low, the 5 splittings on the surface 0.29 eV (31%) too low and the 3 recombinations 0.28 eV (22%) too high. In rev-vdW-DF2, 29 differences between them of over 0.2 eV (0.87 on average) were 58% off, and 86% had the right sign. So rev-vdW-DF2 missed our pass mark (0.2 eV and 25%, with differences under 50% off and 85% right in sign). RPBE met it. Trends between faces are barely tested. No measured case had a halogen, a precursor or a large ligand, or was on Mo or a silicide.", "In all 26 whole reactions that were checked against tabulated enthalpies (of metal halides, carbonyls and RuO₄), all four methods put the way from the gaseous precursor to the film too far uphill, by a mean 1.6 to 1.9 eV a molecule (47% to 57% of the mean size). Their spread doesn't show this error, and how it's shared among the steps is unknown.", "A random 162 steps were searched again on PET-MAD alone, about three times as hard and from another seed. In rev-vdW-DF2 its top was over 0.1 eV lower (about 14% of a typical barrier) in 24, and that much higher in 11. Only 10 of the lower ones were converged saddles that lead to the products, and those were at most 0.5 eV lower.", "As a test of the program alone, VASP made r²SCAN+rVV10 single points on the same structures for 1099 steps of smaller fragments without spin. Its barriers differed from our DFT code's by a mean 0.004 eV (0.6% of their mean size), and by at most 0.03."], "outcome": "The top is a saddle that was converged on DFT's forces, with a negative curvature along its mode. DFT relaxations from its two sides gave the structures before and after it. Those could stop at 0.05 eV/Å, so either may be a shelf and no true minimum.", "top_above_the_reactants_eV": {"rev-vdW-DF2": 0.55, "r²SCAN+rVV10": 0.48, "optB88-vdW": 0.55, "RPBE": 0.58, "range": "0.10 eV, 19% of their mean size (0.07 eV without RPBE)"}, "reaction_energy_eV": {"rev-vdW-DF2": 0.65, "r²SCAN+rVV10": 0.58, "optB88-vdW": 0.65, "RPBE": 0.67, "range": "0.09 eV, 14% of their mean size (0.07 eV without RPBE)", "signs": "agree"}, "rates": {"about": "By transition-state theory, at kT/h over the highest in free energy of the top and the two sides, with no tunnelling, diffusion or count of equivalent paths. Where two fragments meet, a constant is per site, and is to be multiplied by both coverages. The adsorbate's atoms vibrate harmonically on a rigid slab, with imaginary modes and those under 50 cm⁻¹ raised to that, which understates the entropy of what is loosely bound.", "°C": [200, 300, 400], "forward": {"rev-vdW-DF2_zero_point_change_to_the_top_eV": 0.01, "rev-vdW-DF2_prefactor_over_the_top_at_300_°C_per_s": "7.6e+12", "log10_rate_constant_per_s": {"rev-vdW-DF2": [5.9, 7.3, 8.3], "r²SCAN+rVV10": [6.7, 7.9, 8.8], "optB88-vdW": [6.0, 7.3, 8.3], "RPBE": [5.7, 7.1, 8.1], "range": [1.0, 0.8, 0.7], "range_without_RPBE": [0.8, 0.6, 0.5]}}, "backward": "In every method its free energy only falls, so it's at the theory's ceiling of kT/h, about 1e13 per s."}, "in_rev-vdW-DF2": {"apart": {"Ti(NH2)(HI)*": "Ti to 1 N and 4 Ti; I to 1 Ti; N to 1 Ti", "Ti(NH2)*": "Ti to 1 N and 4 Ti; N to 1 Ti", "HI*": "I to 1 Ti"}, "along_the_path": {"before": {"eV_against_the_top_on_the_structures_mesh": -0.44, "parting_Ti1–I2_Å": 2.7, "bonded": "Ti to 1 N and 4 Ti; N to 1 Ti"}, "top": {"eV_against_the_top_on_the_structures_mesh": 0.0, "parting_Ti1–I2_Å": 4.02, "bonded": "Ti to 1 N and 4 Ti; I to 1 Ti; N to 1 Ti"}, "after": {"eV_against_the_top_on_the_structures_mesh": -0.01, "parting_Ti1–I2_Å": 4.31, "bonded": "Ti to 1 N and 4 Ti; I to 1 Ti; N to 1 Ti"}}, "at_the_top": {"bonds_to_the_slab_Å": {"Ti1–N(s)": [1.88], "Ti1–Ti(s)": [2.87, 2.94, 2.95, 3.01], "I2–Ti(s)": [3.24], "N4–Ti(s)": [2.24]}, "own_bonds_Å": {"I2–H3": 1.69, "Ti1–N4": 2.0, "N4–H5": 1.03, "N4–H6": 1.02}, "bader_charge_e": 0.12, "bader_charges_e": {"Ti1": 0.89, "I2": -0.05, "H3": -0.11, "N4": -1.29, "H5": 0.34, "H6": 0.34}, "work_function_eV": {"clean": 3.17, "with_it": 3.15}, "d_band_centre_of_the_bonded_atoms_when_clean_eV": 0.79, "moment_of_the_cell_μB": 0.9, "largest_move_of_a_slab_atom_Å": 0.15, "wavenumbers_cm-1": "39i 9 28 54 114 117 214 269 282 313 407 503 566 570 1440 1771 3322 3416", "structure_Å": "Ti1 0.00 0.00 1.88; I2 -2.49 2.96 3.00; H3 -3.45 4.07 3.82; N4 1.92 0.46 2.21; H5 2.53 -0.25 2.63; H6 2.19 1.38 2.58; Ti(s) 2.10 0.43 -0.03; Ti(s) -2.21 -0.43 -0.12; Ti(s) 0.37 -2.17 -0.08; Ti(s) -0.48 2.13 -0.08; N(s) -0.06 -0.02 0.00; Ti(s) -2.96 3.71 -0.12"}}, "notes": ["In rev-vdW-DF2, r²SCAN+rVV10, optB88-vdW, RPBE the top lies below the reactants or the products, so the barrier is only the rise to the higher of those."], "run_times": ["a search for a fragment's poses with the learned potential PET-MAD (102 atoms): 417 s on 16 vCPUs (Intel Xeon).", "a search for a step's saddles with the learned potential PET-MAD (102 atoms): 1,974 s on 16 vCPUs (AMD EPYC).", "rev-vdW-DF2 search for a saddle and its ends in our DFT code, with the learned potential PET-MAD choosing the steps, 2 runs (102 atoms): 1,615 to 8,363 s each on 16 vCPUs (Intel Xeon).", "rev-vdW-DF2 relaxation of a slab in our DFT code (96 atoms): 72 s on 16 vCPUs (Intel Xeon).", "rev-vdW-DF2 single point on a slab in our DFT code, with a search for lower electronic states, 2 runs (96 atoms): 53 to 339 s each on 16 vCPUs (AMD EPYC, Intel Xeon).", "r²SCAN+rVV10 single point on a slab in our DFT code, with a search for lower electronic states (96 atoms): 141 s on 16 vCPUs (AMD EPYC).", "optB88-vdW single point on a slab in our DFT code, with a search for lower electronic states (96 atoms): 53 s on 16 vCPUs (AMD EPYC).", "RPBE single point on a slab in our DFT code, with a search for lower electronic states (96 atoms): 125 s on 16 vCPUs (Intel Xeon).", "searches for saddles and their ends with a learned potential, and not DFT (102 atoms): 10 s on one shared H100.", "rev-vdW-DF2 single point on a slab in our DFT code, with a search for lower electronic states (102 atoms): 225 s on 32 vCPUs (AMD EPYC).", "r²SCAN+rVV10 single point on a slab in our DFT code, with a search for lower electronic states (102 atoms): 611 s on 32 vCPUs (Intel Xeon).", "optB88-vdW single point on a slab in our DFT code, with a search for lower electronic states (102 atoms): 755 s on 32 vCPUs (Intel Xeon).", "RPBE single point on a slab in our DFT code, with a search for lower electronic states (102 atoms): 683 s on 32 vCPUs (Intel Xeon).", "rev-vdW-DF2 force constants of an adsorbate by finite differences in our DFT code (102 atoms): 1,643 s on 16 vCPUs (Intel Xeon)."]}